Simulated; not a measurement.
{"formula": "Ta3Cu3N", "space_group": "Fd-3m", "property": "electric field gradients and quadrupole couplings", "method": {"name": "r²SCAN", "program": "dft", "known_error": "In our tests on 74 crystals, 83 quadrupole couplings of various elements lay typically 10% from the measured ones, and within 25% four times in five, though small ones can be far off."}, "notes": ["Spin–orbit coupling is left out, which can move the gradients at and beside Ta. In our tests it moved some heavy elements' by next to nothing, and Bi's in Bi₂Se₃ by over half."], "caution": "Some of these results are doubtful; see the notes after them.", "values": {"sites": null}, "structure": {"origin_choice": 2, "cell": {"a": 11.401}, "sites": [["Ta", "48f", 0.4412, 0.125, 0.125], ["Cu", "16c", 0, 0, 0], ["Cu", "32e", 0.2068, 0.2068, 0.2068], ["N", "16d", 0.5, 0.5, 0.5]], "relaxed_in": "r²SCAN", "starting_structure": "a calculated one from the Alexandria database"}, "ground_state": {"method": "r²SCAN", "program": "dft", "energy_above_hull_meV_per_atom": 54, "magnetic_order": "none"}, "notes_on_the_results": {"notes": ["The gradients are for atoms at rest. Vzz is the tensor's principal value of largest size, in 10²¹ V/m², and η its asymmetry. C_Q is the size of eQVzz/h, for ⁶³Cu, which has spin 3/2 and Q = −220 mb (Stone, IAEA, INDC(NDS)-0833, 2021). A site's number counts its element's sites in the structure's order. None is given as a value, since a gradient at Cu didn't settle.", "At Cu1, Vzz = +0.59 along ⟨111⟩ and η = 0, so ⁶³Cu has C_Q = 3.12 MHz and its NQR line at 1.56 MHz. A coarser mesh of k-points changes it by 6%.", "The gradient at Cu2 didn't settle, since its Vzz of about +0.35 changes by 0.13 on a coarser mesh of k-points.", "By Löwdin's projections, Cu1's d orbitals hold 9.68 electrons, and dxy + dx²−y² − (dxz + dyz)/2 − dz² is −0.03, with z along the axis of Vzz. These counts move charge from anions to cations, so they compare only between sites with like neighbours, and to about 0.03 electron. A positive imbalance makes Vzz more positive, but uneven p orbitals, which aren't counted, often outweigh it.", "Vzz at other sites: Ta −14.2, N −0.08.", "At another element's site that isn't called unsure, a coarser mesh of k-points may change the gradient by up to a quarter, or by 0.04 × 10²¹ V/m² where it is small."]}, "run_times": {"this_property": ["r²SCAN single point with electric field gradients (28 atoms, 7×7×7 k-mesh): 8 s on 16 vCPUs (AMD EPYC).", "r²SCAN single point with electric field gradients (28 atoms, 5×5×5 k-mesh): 16 s on 4 vCPUs (AMD EPYC).", "r²SCAN single point (28 atoms, 6×6×6 k-mesh): 29 s on 4 vCPUs (AMD EPYC).", "Together these used 5.1 vCPU-minutes."]}}